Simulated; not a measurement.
{"series": "A free film of polar orthorhombic (Pca2₁) ZrO2 with (111) faces, 2 layers of cations thick, at its crystal's own lattice", "what_changes": "what cancels the polarisation's bound charge", "about": "These values are gathered from the members' own records, and the series may have further members that aren't given here. A pair of members is compared in the methods that have both. The methods disagree on it if two put it in opposite orders, each by more than any stated margin, and it's otherwise too close to tell if one is within that margin. Signs are counted likewise. A percentage is null where the mean size is within the margin. Agreement between methods doesn't show that they're right.", "quantities": [{"quantity": "the film's gap, in eV", "methods_and_checks": [{"for": ["nothing"], "about": "Single points, in VASP unless another code is named, on r²SCAN+rVV10 structures that the learned potential PET-MAD searched, at 0 K with static nuclei. One-shot HSE06 is HSE06's energy and levels on r²SCAN+rVV10's orbitals, without self-consistency. The crystals' ionisation energies in HSE06, one-shot or self-consistent, against 9 from photoemission on oxides and GaN: 7% off on average (our mark is 10%), and 3 are too large in size; the changes between them are 71% off (mark 50%), and 24 of 27 go the right way. This missed our marks. A search with twice the effort, from another seed, found a lower form, by over 0.02 J/m², in 0 of 40 bare films that keep their phase. The largest gain was 0.00 J/m², or 0% of their mean surface energy. The records give the forms so found, but a film with no such start may have missed as much. One-shot gaps are wider than self-consistent ones by 10% in TiO2, 32% in CeO2, and within 5% of them in our other compounds that had both."}, {"for": ["1 × (F⁻ added on the polarisation's positive face and O replaced by F on its negative one)"], "about": "Single points, in VASP unless another code is named, on r²SCAN+rVV10 structures that the learned potential PET-MAD searched, at 0 K with static nuclei. One-shot HSE06 is HSE06's energy and levels on r²SCAN+rVV10's orbitals, without self-consistency. The crystals' ionisation energies in HSE06, one-shot or self-consistent, against 9 from photoemission on oxides and GaN: 7% off on average (our mark is 10%), and 3 are too large in size; the changes between them are 71% off (mark 50%), and 24 of 27 go the right way. This missed our marks. A search with twice the effort, from another seed, found a lower form, by over 0.02 J/m², in 3 of 34 films with an ending or moved ions that keep their phase. The largest gain was 0.09 J/m², or 8% of their mean surface energy. The records give the forms so found, but a film with no such start may have missed as much. One-shot gaps are wider than self-consistent ones by 10% in TiO2, 32% in CeO2, and within 5% of them in our other compounds that had both."}, {"for": ["1 × (OH⁻ added on the polarisation's positive face and H⁺ added on its negative one)"], "about": "Single points, in VASP unless another code is named, on r²SCAN+rVV10 structures that the learned potential PET-MAD searched, at 0 K with static nuclei. One-shot HSE06 is HSE06's energy and levels on r²SCAN+rVV10's orbitals, without self-consistency. The crystals' ionisation energies in HSE06, one-shot or self-consistent, against 9 from photoemission on oxides and GaN: 7% off on average (our mark is 10%), and 3 are too large in size; the changes between them are 71% off (mark 50%), and 24 of 27 go the right way. This missed our marks. A search with twice the effort, from another seed, found a lower form, by over 0.02 J/m², in 3 of 34 films with an ending or moved ions that keep their phase. The largest gain was 0.09 J/m², or 8% of their mean surface energy. The records give the forms so found, but a film with no such start may have missed as much. With hydrogen on the faces, the levels depend on which of several nearly tied arrangements is lowest. In 33 of our first 94 watered films with several forms, those within 0.1 eV of each other differed by over 0.5 eV in the vacuum's step, and by up to 1.9 eV, or 30% of an ionisation energy. One-shot gaps are wider than self-consistent ones by 10% in TiO2, 32% in CeO2, and within 5% of them in our other compounds that had both."}], "members": [{"member": "nothing", "note": "Its faces have over 11 μC/cm² of uncancelled charge. Its polar shift is only rough, and can be off by up to 40% of the crystal's. It's taken from its middle cations' bonded anions alone, as the film is too thin or too rearranged for their whole cages.", "r²SCAN+rVV10": 4.16, "one-shot HSE06": 5.36, "HSE06": 5.24}, {"member": "1 × (F⁻ added on the polarisation's positive face and O replaced by F on its negative one)", "note": "Its polar shift is only rough, and can be off by up to 40% of the crystal's. It's taken from its middle cations' bonded anions alone, as the film is too thin or too rearranged for their whole cages.", "r²SCAN+rVV10": 4.23, "one-shot HSE06": 5.44, "HSE06": 5.34}, {"member": "1 × (OH⁻ added on the polarisation's positive face and H⁺ added on its negative one)", "note": "Its polar shift is only rough, and can be off by up to 40% of the crystal's. It's taken from its middle cations' bonded anions alone, as the film is too thin or too rearranged for their whole cages.", "r²SCAN+rVV10": 4.03, "one-shot HSE06": 5.23, "HSE06": 5.12}], "agreement": {"margin": 0.05, "all methods": {"on_each_member's_sign": {"agree": 3, "disagree": 0}, "on_each_pair's_order": {"agree": 3, "disagree": 0}}, "one-shot HSE06 against r²SCAN+rVV10": {"on_each_member's_sign": {"agree": 3, "disagree": 0}, "on_each_pair's_order": {"agree": 3, "disagree": 0}, "mean_difference": 1.2, "mean_absolute_difference_as_percent_of_the_mean_size": 29.1, "mean_absolute_difference_in_changes_between_members_as_percent_of_their_mean_size": 5.0}, "HSE06 against r²SCAN+rVV10": {"on_each_member's_sign": {"agree": 3, "disagree": 0}, "on_each_pair's_order": {"agree": 3, "disagree": 0}, "mean_difference": 1.09, "mean_absolute_difference_as_percent_of_the_mean_size": 26.4, "mean_absolute_difference_in_changes_between_members_as_percent_of_their_mean_size": 15.0}}}, {"quantity": "the crystal's ionisation energy through the film's faces, as their mean, in eV", "methods_and_checks": [{"for": ["nothing"], "about": "Single points, in VASP unless another code is named, on r²SCAN+rVV10 structures that the learned potential PET-MAD searched, at 0 K with static nuclei. One-shot HSE06 is HSE06's energy and levels on r²SCAN+rVV10's orbitals, without self-consistency. The crystals' ionisation energies in HSE06, one-shot or self-consistent, against 9 from photoemission on oxides and GaN: 7% off on average (our mark is 10%), and 3 are too large in size; the changes between them are 71% off (mark 50%), and 24 of 27 go the right way. This missed our marks. A search with twice the effort, from another seed, found a lower form, by over 0.02 J/m², in 0 of 40 bare films that keep their phase. The largest gain was 0.00 J/m², or 0% of their mean surface energy. The records give the forms so found, but a film with no such start may have missed as much. One-shot gaps are wider than self-consistent ones by 10% in TiO2, 32% in CeO2, and within 5% of them in our other compounds that had both."}, {"for": ["1 × (F⁻ added on the polarisation's positive face and O replaced by F on its negative one)"], "about": "Single points, in VASP unless another code is named, on r²SCAN+rVV10 structures that the learned potential PET-MAD searched, at 0 K with static nuclei. One-shot HSE06 is HSE06's energy and levels on r²SCAN+rVV10's orbitals, without self-consistency. The crystals' ionisation energies in HSE06, one-shot or self-consistent, against 9 from photoemission on oxides and GaN: 7% off on average (our mark is 10%), and 3 are too large in size; the changes between them are 71% off (mark 50%), and 24 of 27 go the right way. This missed our marks. A search with twice the effort, from another seed, found a lower form, by over 0.02 J/m², in 3 of 34 films with an ending or moved ions that keep their phase. The largest gain was 0.09 J/m², or 8% of their mean surface energy. The records give the forms so found, but a film with no such start may have missed as much. One-shot gaps are wider than self-consistent ones by 10% in TiO2, 32% in CeO2, and within 5% of them in our other compounds that had both."}, {"for": ["1 × (OH⁻ added on the polarisation's positive face and H⁺ added on its negative one)"], "about": "Single points, in VASP unless another code is named, on r²SCAN+rVV10 structures that the learned potential PET-MAD searched, at 0 K with static nuclei. One-shot HSE06 is HSE06's energy and levels on r²SCAN+rVV10's orbitals, without self-consistency. The crystals' ionisation energies in HSE06, one-shot or self-consistent, against 9 from photoemission on oxides and GaN: 7% off on average (our mark is 10%), and 3 are too large in size; the changes between them are 71% off (mark 50%), and 24 of 27 go the right way. This missed our marks. A search with twice the effort, from another seed, found a lower form, by over 0.02 J/m², in 3 of 34 films with an ending or moved ions that keep their phase. The largest gain was 0.09 J/m², or 8% of their mean surface energy. The records give the forms so found, but a film with no such start may have missed as much. With hydrogen on the faces, the levels depend on which of several nearly tied arrangements is lowest. In 33 of our first 94 watered films with several forms, those within 0.1 eV of each other differed by over 0.5 eV in the vacuum's step, and by up to 1.9 eV, or 30% of an ionisation energy. One-shot gaps are wider than self-consistent ones by 10% in TiO2, 32% in CeO2, and within 5% of them in our other compounds that had both."}], "members": [{"member": "nothing", "note": "Its faces have over 11 μC/cm² of uncancelled charge. Its polar shift is only rough, and can be off by up to 40% of the crystal's. It's taken from its middle cations' bonded anions alone, as the film is too thin or too rearranged for their whole cages."}, {"member": "1 × (F⁻ added on the polarisation's positive face and O replaced by F on its negative one)", "note": "Its polar shift is only rough, and can be off by up to 40% of the crystal's. It's taken from its middle cations' bonded anions alone, as the film is too thin or too rearranged for their whole cages.", "r²SCAN+rVV10": 7.49, "one-shot HSE06": 8.24, "HSE06": 8.23}, {"member": "1 × (OH⁻ added on the polarisation's positive face and H⁺ added on its negative one)", "note": "Its polar shift is only rough, and can be off by up to 40% of the crystal's. It's taken from its middle cations' bonded anions alone, as the film is too thin or too rearranged for their whole cages.", "r²SCAN+rVV10": 6.72, "one-shot HSE06": 7.48, "HSE06": 7.44}], "agreement": {"margin": 0.05, "all methods": {"on_each_member's_sign": {"agree": 2, "disagree": 0}, "on_each_pair's_order": {"agree": 1, "disagree": 0}}, "one-shot HSE06 against r²SCAN+rVV10": {"on_each_member's_sign": {"agree": 2, "disagree": 0}, "on_each_pair's_order": {"agree": 1, "disagree": 0}, "mean_difference": 0.755, "mean_absolute_difference_as_percent_of_the_mean_size": 10.6, "mean_absolute_difference_in_changes_between_members_as_percent_of_their_mean_size": 1.3}, "HSE06 against r²SCAN+rVV10": {"on_each_member's_sign": {"agree": 2, "disagree": 0}, "on_each_pair's_order": {"agree": 1, "disagree": 0}, "mean_difference": 0.73, "mean_absolute_difference_as_percent_of_the_mean_size": 10.3, "mean_absolute_difference_in_changes_between_members_as_percent_of_their_mean_size": 2.6}}}, {"quantity": "the mean surface stress, in N/m", "methods_and_checks": [{"for": ["nothing"], "about": "Single points, in VASP unless another code is named, on r²SCAN+rVV10 structures that the learned potential PET-MAD searched, at 0 K with static nuclei. One-shot HSE06 is HSE06's energy and levels on r²SCAN+rVV10's orbitals, without self-consistency. It hasn't been checked against measurements. A search with twice the effort, from another seed, found a lower form, by over 0.02 J/m², in 0 of 40 bare films that keep their phase. The largest gain was 0.00 J/m², or 0% of their mean surface energy. The records give the forms so found, but a film with no such start may have missed as much."}, {"for": ["1 × (F⁻ added on the polarisation's positive face and O replaced by F on its negative one)", "1 × (OH⁻ added on the polarisation's positive face and H⁺ added on its negative one)"], "about": "Single points, in VASP unless another code is named, on r²SCAN+rVV10 structures that the learned potential PET-MAD searched, at 0 K with static nuclei. One-shot HSE06 is HSE06's energy and levels on r²SCAN+rVV10's orbitals, without self-consistency. It hasn't been checked against measurements. A search with twice the effort, from another seed, found a lower form, by over 0.02 J/m², in 3 of 34 films with an ending or moved ions that keep their phase. The largest gain was 0.09 J/m², or 8% of their mean surface energy. The records give the forms so found, but a film with no such start may have missed as much."}], "members": [{"member": "nothing", "note": "Its faces have over 11 μC/cm² of uncancelled charge. Its polar shift is only rough, and can be off by up to 40% of the crystal's. It's taken from its middle cations' bonded anions alone, as the film is too thin or too rearranged for their whole cages."}, {"member": "1 × (F⁻ added on the polarisation's positive face and O replaced by F on its negative one)", "note": "Its polar shift is only rough, and can be off by up to 40% of the crystal's. It's taken from its middle cations' bonded anions alone, as the film is too thin or too rearranged for their whole cages.", "r²SCAN+rVV10": 3.07}, {"member": "1 × (OH⁻ added on the polarisation's positive face and H⁺ added on its negative one)", "note": "Its polar shift is only rough, and can be off by up to 40% of the crystal's. It's taken from its middle cations' bonded anions alone, as the film is too thin or too rearranged for their whole cages.", "r²SCAN+rVV10": 3.73}]}, {"quantity": "the vacuum's level beside the polarisation's negative face, over that beside its positive one, in eV", "methods_and_checks": [{"for": ["nothing"], "about": "Single points, in VASP unless another code is named, on r²SCAN+rVV10 structures that the learned potential PET-MAD searched, at 0 K with static nuclei. One-shot HSE06 is HSE06's energy and levels on r²SCAN+rVV10's orbitals, without self-consistency. It hasn't been checked against measurements. A search with twice the effort, from another seed, found a lower form, by over 0.02 J/m², in 0 of 40 bare films that keep their phase. The largest gain was 0.00 J/m², or 0% of their mean surface energy. The records give the forms so found, but a film with no such start may have missed as much."}, {"for": ["1 × (F⁻ added on the polarisation's positive face and O replaced by F on its negative one)"], "about": "Single points, in VASP unless another code is named, on r²SCAN+rVV10 structures that the learned potential PET-MAD searched, at 0 K with static nuclei. One-shot HSE06 is HSE06's energy and levels on r²SCAN+rVV10's orbitals, without self-consistency. It hasn't been checked against measurements. A search with twice the effort, from another seed, found a lower form, by over 0.02 J/m², in 3 of 34 films with an ending or moved ions that keep their phase. The largest gain was 0.09 J/m², or 8% of their mean surface energy. The records give the forms so found, but a film with no such start may have missed as much."}, {"for": ["1 × (OH⁻ added on the polarisation's positive face and H⁺ added on its negative one)"], "about": "Single points, in VASP unless another code is named, on r²SCAN+rVV10 structures that the learned potential PET-MAD searched, at 0 K with static nuclei. One-shot HSE06 is HSE06's energy and levels on r²SCAN+rVV10's orbitals, without self-consistency. It hasn't been checked against measurements. A search with twice the effort, from another seed, found a lower form, by over 0.02 J/m², in 3 of 34 films with an ending or moved ions that keep their phase. The largest gain was 0.09 J/m², or 8% of their mean surface energy. The records give the forms so found, but a film with no such start may have missed as much. With hydrogen on the faces, the levels depend on which of several nearly tied arrangements is lowest. In 33 of our first 94 watered films with several forms, those within 0.1 eV of each other differed by over 0.5 eV in the vacuum's step, and by up to 1.9 eV, or 30% of an ionisation energy."}], "members": [{"member": "nothing", "note": "Its faces have over 11 μC/cm² of uncancelled charge. Its polar shift is only rough, and can be off by up to 40% of the crystal's. It's taken from its middle cations' bonded anions alone, as the film is too thin or too rearranged for their whole cages.", "r²SCAN+rVV10": 0.35, "r²SCAN": 0.35, "PBEsol": 0.32, "LDA": 0.33}, {"member": "1 × (F⁻ added on the polarisation's positive face and O replaced by F on its negative one)", "note": "Its polar shift is only rough, and can be off by up to 40% of the crystal's. It's taken from its middle cations' bonded anions alone, as the film is too thin or too rearranged for their whole cages.", "r²SCAN+rVV10": -0.57, "r²SCAN": -0.57, "PBEsol": -0.52, "LDA": -0.51}, {"member": "1 × (OH⁻ added on the polarisation's positive face and H⁺ added on its negative one)", "note": "Its polar shift is only rough, and can be off by up to 40% of the crystal's. It's taken from its middle cations' bonded anions alone, as the film is too thin or too rearranged for their whole cages.", "r²SCAN+rVV10": -0.32, "r²SCAN": -0.32, "PBEsol": -0.31, "LDA": -0.31}], "agreement": {"margin": 0.05, "all methods": {"on_each_member's_sign": {"agree": 3, "disagree": 0}, "on_each_pair's_order": {"agree": 3, "disagree": 0}}, "r²SCAN against r²SCAN+rVV10": {"on_each_member's_sign": {"agree": 3, "disagree": 0}, "on_each_pair's_order": {"agree": 3, "disagree": 0}, "mean_difference": 0.0, "mean_absolute_difference_as_percent_of_the_mean_size": 0.0, "mean_absolute_difference_in_changes_between_members_as_percent_of_their_mean_size": 0.0}, "PBEsol against r²SCAN+rVV10": {"on_each_member's_sign": {"agree": 3, "disagree": 0}, "on_each_pair's_order": {"agree": 3, "disagree": 0}, "mean_difference": 0.01, "mean_absolute_difference_as_percent_of_the_mean_size": 7.3, "mean_absolute_difference_in_changes_between_members_as_percent_of_their_mean_size": 8.7}, "LDA against r²SCAN+rVV10": {"on_each_member's_sign": {"agree": 3, "disagree": 0}, "on_each_pair's_order": {"agree": 3, "disagree": 0}, "mean_difference": 0.0167, "mean_absolute_difference_as_percent_of_the_mean_size": 7.3, "mean_absolute_difference_in_changes_between_members_as_percent_of_their_mean_size": 8.7}}}, {"quantity": "the polar shift in the film's middle, as a percentage of the crystal's", "methods_and_checks": [{"for": ["nothing"], "about": "Single points, in VASP unless another code is named, on r²SCAN+rVV10 structures that the learned potential PET-MAD searched, at 0 K with static nuclei. One-shot HSE06 is HSE06's energy and levels on r²SCAN+rVV10's orbitals, without self-consistency. It hasn't been checked against measurements. A search with twice the effort, from another seed, found a lower form, by over 0.02 J/m², in 0 of 40 bare films that keep their phase. The largest gain was 0.00 J/m², or 0% of their mean surface energy. The records give the forms so found, but a film with no such start may have missed as much."}, {"for": ["1 × (F⁻ added on the polarisation's positive face and O replaced by F on its negative one)"], "about": "Single points, in VASP unless another code is named, on r²SCAN+rVV10 structures that the learned potential PET-MAD searched, at 0 K with static nuclei. One-shot HSE06 is HSE06's energy and levels on r²SCAN+rVV10's orbitals, without self-consistency. It hasn't been checked against measurements. A search with twice the effort, from another seed, found a lower form, by over 0.02 J/m², in 3 of 34 films with an ending or moved ions that keep their phase. The largest gain was 0.09 J/m², or 8% of their mean surface energy. The records give the forms so found, but a film with no such start may have missed as much."}, {"for": ["1 × (OH⁻ added on the polarisation's positive face and H⁺ added on its negative one)"], "about": "Single points, in VASP unless another code is named, on r²SCAN+rVV10 structures that the learned potential PET-MAD searched, at 0 K with static nuclei. One-shot HSE06 is HSE06's energy and levels on r²SCAN+rVV10's orbitals, without self-consistency. It hasn't been checked against measurements. A search with twice the effort, from another seed, found a lower form, by over 0.02 J/m², in 3 of 34 films with an ending or moved ions that keep their phase. The largest gain was 0.09 J/m², or 8% of their mean surface energy. The records give the forms so found, but a film with no such start may have missed as much. With hydrogen on the faces, the levels depend on which of several nearly tied arrangements is lowest. In 33 of our first 94 watered films with several forms, those within 0.1 eV of each other differed by over 0.5 eV in the vacuum's step, and by up to 1.9 eV, or 30% of an ionisation energy."}], "members": [{"member": "nothing", "note": "Its faces have over 11 μC/cm² of uncancelled charge. Its polar shift is only rough, and can be off by up to 40% of the crystal's. It's taken from its middle cations' bonded anions alone, as the film is too thin or too rearranged for their whole cages."}, {"member": "1 × (F⁻ added on the polarisation's positive face and O replaced by F on its negative one)", "note": "Its polar shift is only rough, and can be off by up to 40% of the crystal's. It's taken from its middle cations' bonded anions alone, as the film is too thin or too rearranged for their whole cages."}, {"member": "1 × (OH⁻ added on the polarisation's positive face and H⁺ added on its negative one)", "note": "Its polar shift is only rough, and can be off by up to 40% of the crystal's. It's taken from its middle cations' bonded anions alone, as the film is too thin or too rearranged for their whole cages."}]}]}